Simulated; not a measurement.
{"what": "The passage of one He atom from the gas through monolayer h-BN with no defect.", "series": ["Gases through monolayer h-BN with no defect (the gas changes)", "He through openings in monolayer h-BN (the opening changes)", "He through sheets with no defect (the sheet changes)"], "method": "Plane-wave PAW DFT in VASP 6.6.1, with Gaussian smearing of 0.01 eV, and a correction of the energy for the cell's dipole. Structures, and every value that names no other method, are from r²SCAN+rVV10 on Γ alone, at its own lattice constant. Structures, paths and vibrations are on quicker settings (450 eV, coarser grids and softer datasets), and the values under energies are single points at 500 eV. At each minimum and top the next lower total moment was tried too. So was the next higher, if the free guest and the empty sheet have that much, if moments were opposed, or if the gap for turning a spin was under 1.2 eV. Where a low-lying state had two or more unpaired electrons on separate atoms, one start with those opposed was tried as well. The values of HSE06+D3(BJ), rev-vdW-DF2, RPBE+D3(0) are single points at those structures, from r²SCAN+rVV10's lowest spin state and any of another total within 0.4 eV, and not their own minima or saddles. HSE06's coarse exchange grid moves a helium atom's energy with its place, so each of its values counts from the lone atom at that same place. D3 is added by the library dftd3, with no three-body term. The periodic cell is neutral, with one guest, and the sheet free-standing, with no substrate or field. Spin is collinear, with no spin–orbit coupling. Energies are static, with no zero-point or thermal terms, except where they say so.", "search": "The learned potential PET-MAD-S 1.6 proposed the structures. It relaxed the gas from 36 random places and turns within the sheet, each at a fixed height and within 1.9 Å of the cell's middle, and from ten above it. From 4 of the lowest of those in which the gas and the sheet stayed whole, it pulled the gas out to both sides, which gave 4 whole ways through. r²SCAN+rVV10 followed the lowest from end to end, by our own optimiser: each image was relaxed across the path, with a spring to its proposed place, and the saddles of any highest humps were then converged with no spring. A saddle's order was tested only in the gas's own vibrations. Minima were relaxed in r²SCAN+rVV10 with every atom free and the cell fixed. No way was tried on which the gas comes out in pieces or changes atoms with the sheet, and reactions weren't searched for, so a lower route or minimum may exist.", "lab_check": "This kind missed four of its five marks against measurements, in r²SCAN+rVV10, one of them only for want of two rates. The barriers out of bilayer silica's cage for Ar, Kr and Xe are 1% under, 11% over and 22% over those that we infer from release temperatures on Ru (Zhong et al., Adv. Funct. Mater. 29, 1806583), so their rise from Ar to Xe is 57% too steep. Ten wells on graphene are 19% deeper in all than values scaled from graphite's, and neon's twice as deep. Three wells' heights are within 4%. Of twelve measured limits on rates through perfect sheets, ten are met, and for two we have no rate. We found no measured barrier for a known vacancy, boundary or hole, so those are unchecked.", "known_errors": "The search can miss a lower path or minimum. Eight random cases were searched again, harder and from another seed: seven gave the same within 2 meV, and one a top 16% higher. In cells 1.8 times as large, three cases on graphene and h-BN had tops and wells within 7%. The other functionals are at the main one's lattice constant, so part of their spread is strain. In graphene and h-BN, RPBE gains about 0.8 eV for each Å by which the sheet's bonds lengthen in all, which can be most of a low barrier, and rev-vdW-DF2 a third of that. On the chalcogenides that turns the relaxations' noise into up to 0.01 eV, or all of helium's well. ", "definitions": "Energies count from the free, relaxed gas and the empty sheet, unless they say otherwise. The path runs from above the sheet to below it. A height is that of the gas's centre of mass over the sheet's middle plane, as that lies about the opening. A well is a minimum in which the gas is whole, and none of its atoms lies within 1.2 times their covalent radii's sum of one of the sheet's. A minimum that fails that test counts as bonded, but for a noble gas's. The energy that is simply called the well's is that of the lowest before the path's first hump, or where the faces are alike, of any deeper one after its last, whose mirror image would come first. One within the opening is any between the first and last humps, and can lie outside the sheet. The contacts are the shortest, and the tightest for the atoms' covalent radii, and needn't be whole shells. An element's widening is the mean move, away from the gas and within the sheet's plane, of its atom that is nearest to the gas and any up to 0.3 Å further.", "empty_sheet": {"cell": "B36N36", "lattice_constant_A": 2.498, "faces_are_alike": true, "widest_straight_channel_radius_to_the_nuclei_A": 1.44, "buckling_A": 0.01, "cell_moment_muB": 0, "gap_between_the_cells_levels_at_Γ_eV": {"r²SCAN+rVV10": 5.18, "HSE06+D3(BJ)": 5.65}}, "free_gas": {"moment_muB": 0}, "energies": {"top_over_the_free_gas_eV": {"r²SCAN+rVV10": 9.18, "HSE06+D3(BJ)": 9.12, "rev-vdW-DF2": 8.98, "RPBE+D3(0)": 9.14}, "well_over_the_free_gas_eV": {"r²SCAN+rVV10": -0.015, "HSE06+D3(BJ)": -0.02, "rev-vdW-DF2": -0.021, "RPBE+D3(0)": -0.026}, "top_over_the_well_eV": {"r²SCAN+rVV10": 9.2, "HSE06+D3(BJ)": 9.14, "rev-vdW-DF2": 9.0, "RPBE+D3(0)": 9.17}}, "agreement": {"top_over_the_free_gas": "The 4 functionals span 0.20 eV (2% of r²SCAN+rVV10's value), and agree on the sign.", "well_over_the_free_gas": "The 4 functionals span 0.011 eV (73% of r²SCAN+rVV10's value), and agree on the sign."}, "the_gas's_vibrations_per_cm": {"about": "Harmonic, with the sheet held still, and negative where imaginary. Those under about 100 are within the noise.", "at_the_top": [1721, 1723], "along_the_path": -1052}, "what_zero_point_energy_would_add_to_the_top_eV": 0.214, "rates": {"about": "Passages a second through one opening, from the gas at 1 bar, by harmonic transition-state theory with no tunnelling: the prefactor times exp(−top/kT). The prefactor has the ideal gas's free energy, and its vibrations and zero-point energy, free and at the top, with the sheet held still and soft or imaginary modes taken as at least 50 cm⁻¹. It counts one saddle, however many alike there are, and assumes that the opening is empty, so it's rough, by a factor of ten or more. A method whose rate would exceed that at which the gas arrives at the channel is left out.", "at_25_C": {"the_gas's_entropy_J_per_mol_K": 126, "log10_of_arrivals_per_s": 8.7, "log10_of_the_prefactor_per_s": 3.7, "log10_of_the_rate_per_s": {"r²SCAN+rVV10": -151.5, "HSE06+D3(BJ)": -150.5, "rev-vdW-DF2": -148.1, "RPBE+D3(0)": -150.8}, "spread_in_decades": 3.4}, "at_400_C": {"the_gas's_entropy_J_per_mol_K": 143, "log10_of_arrivals_per_s": 8.5, "log10_of_the_prefactor_per_s": 5.2, "log10_of_the_rate_per_s": {"r²SCAN+rVV10": -63.5, "HSE06+D3(BJ)": -63.1, "rev-vdW-DF2": -62.0, "RPBE+D3(0)": -63.2}, "spread_in_decades": 1.5}}, "well_before_the_top": {"height_A": 3.05, "closest_contacts_A": ["He to B 3.35", "He to B 3.38", "He to B 3.38", "He to N 3.36", "He to N 3.36", "He to N 3.39"], "bader_charge_e": 0.0, "largest_move_of_a_sheet_atom_A": 0.01, "cell_moment_muB": 0, "gap_between_the_cells_levels_at_Γ_eV": {"r²SCAN+rVV10": 5.2, "HSE06+D3(BJ)": 5.66}}, "top_of_the_path": {"height_A": 0.09, "closest_contacts_A": ["He to B 1.53", "He to B 1.53", "He to B 1.53", "He to N 1.58", "He to N 1.58", "He to N 1.58"], "bader_charge_e": -0.12, "widening_A": {"B": 0.08, "N": 0.14}, "largest_move_of_a_sheet_atom_A": 0.51, "cell_moment_muB": 0, "gap_between_the_cells_levels_at_Γ_eV": {"r²SCAN+rVV10": 5.16, "HSE06+D3(BJ)": 5.63}, "energy_of_deforming_the_sheet_alone_eV": 1.62}, "path": {"about": "In r²SCAN+rVV10 on the quicker settings, with the smearing's entropy. Here energies count from the first image, in which the gas is already near the sheet, at about -0.01 eV from the free gas. The images include the saddles that were climbed. The others are only roughly relaxed, on springs, and can lie a few per cent over those. Of two humps that mirror each other only one was climbed.", "images_height_A": [3.0, 2.49, 1.99, 1.47, 0.95, 0.5, 0.09, -0.5, -1.01, -1.52, -1.99, -2.49, -3.0], "images_eV": [0.0, 0.03, 0.22, 1.04, 3.54, 7.59, 9.15, 6.33, 2.85, 0.93, 0.22, 0.02, 0.0], "saddles": [{"height_A": 0.09, "eV": 9.15}]}, "structures": {"about": "Cartesian positions in Å, from r²SCAN+rVV10, of the guest and then of 24 of the sheet's atoms about its way.", "cell": [[14.99, 0.0, 0.0], [-7.495, 12.982, 0.0], [0.0, 0.0, 14.0]], "empty": ["B 0.00 1.44 0.00", "N 1.25 0.72 0.00", "B -1.25 3.61 0.00", "N 0.00 2.88 0.00", "B 2.50 -2.88 0.00", "B 1.25 -0.72 0.00", "N 2.50 -1.44 0.00", "B 2.50 1.44 0.00", "N 3.75 0.72 0.00", "B 1.25 3.61 0.00", "N 2.50 2.88 0.00", "B 3.75 -0.72 0.00", "N -3.75 0.72 0.00", "B -2.50 -2.88 0.00", "N -1.25 -3.61 0.00", "B -3.75 -0.72 0.00", "N -2.50 -1.44 0.00", "B -2.50 1.44 0.00", "N -1.25 0.72 0.00", "N -2.50 2.88 0.00", "B 0.00 -2.88 0.00", "N 1.25 -3.61 0.00", "B -1.25 -0.72 0.00", "N 0.00 -1.44 0.00"], "well_before_the_top": ["He -0.04 -0.02 3.05", "B 0.00 1.44 0.01", "N 1.25 0.72 0.00", "B -1.25 3.61 0.00", "N 0.00 2.88 0.00", "B 2.50 -2.88 0.00", "B 1.25 -0.72 0.01", "N 2.50 -1.44 0.01", "B 2.50 1.44 0.00", "N 3.75 0.72 0.00", "B 1.25 3.61 0.00", "N 2.50 2.88 0.00", "B 3.75 -0.72 0.00", "N -3.75 0.72 0.00", "B -2.50 -2.88 0.00", "N -1.25 -3.61 0.00", "B -3.75 -0.72 0.00", "N -2.50 -1.44 0.01", "B -2.50 1.44 0.00", "N -1.25 0.72 0.00", "N -2.50 2.88 0.00", "B 0.00 -2.88 0.00", "N 1.25 -3.61 0.00", "B -1.25 -0.72 0.01", "N 0.00 -1.44 0.01"], "top_of_the_path": ["He 0.00 0.00 0.45", "B 0.00 1.53 0.44", "N 1.37 0.79 0.49", "B -1.26 3.63 0.12", "N 0.00 2.93 0.26", "B 2.51 -2.91 0.12", "B 1.32 -0.76 0.44", "N 2.54 -1.47 0.26", "B 2.57 1.49 0.25", "N 3.79 0.73 0.11", "B 1.27 3.63 0.12", "N 2.52 2.92 0.11", "B 3.78 -0.72 0.12", "N -3.79 0.73 0.10", "B -2.51 -2.91 0.11", "N -1.27 -3.64 0.10", "B -3.78 -0.72 0.11", "N -2.54 -1.47 0.25", "B -2.57 1.49 0.24", "N -1.37 0.79 0.48", "N -2.52 2.92 0.11", "B 0.00 -2.97 0.24", "N 1.27 -3.64 0.11", "B -1.32 -0.76 0.44", "N 0.00 -1.58 0.48"]}, "run_times": ["r²SCAN+rVV10 relaxations of the perfect sheet's unit in VASP, at eight lattice constants (2 atoms): 412 s on 8 vCPUs (AMD EPYC).", "r²SCAN+rVV10 relaxation in VASP, with any trials of other spin states, 4 runs (72 to 73 atoms): 275 to 405 s each on 16 vCPUs (AMD EPYC, Intel Xeon).", "a search for resting places and paths, by the learned potential PET-MAD-S 1.6 (73 atoms): 720 s on 8 vCPUs (AMD EPYC).", "r²SCAN+rVV10 relaxation of one image across its path, in VASP, 13 runs (73 atoms): 206 to 505 s each on 16 vCPUs (AMD EPYC, Intel Xeon).", "r²SCAN+rVV10 search for a saddle in VASP, with the guest's vibrations and any trials of other spin states there (73 atoms): 739 s on 16 vCPUs (AMD EPYC).", "single points in VASP, with any trials of other spin states, by r²SCAN+rVV10, rev-vdW-DF2, RPBE+D3(0), 3 runs (72 to 73 atoms): 446 to 783 s each on 16 vCPUs (AMD EPYC).", "single points in VASP, with any trials of other spin states, by r²SCAN+rVV10, HSE06+D3(BJ), 3 runs (72 to 73 atoms): 274 to 751 s each on 32 vCPUs (AMD EPYC, Intel Xeon).", "single points in VASP, with any trials of other spin states, by r²SCAN+rVV10, HSE06+D3(BJ), 3 runs (1 atoms): 115 to 176 s each on 8 vCPUs (AMD EPYC).", "single points in VASP, with any trials of other spin states, by r²SCAN+rVV10 (72 atoms): 293 s on 16 vCPUs (AMD EPYC).", "single points in VASP, with any trials of other spin states, by r²SCAN+rVV10, rev-vdW-DF2, RPBE+D3(0) (1 atoms): 150 s on 8 vCPUs (AMD EPYC).", "single points in VASP, with any trials of other spin states, by r²SCAN+rVV10 (1 atoms): 49 s on 8 vCPUs (AMD EPYC)."]}